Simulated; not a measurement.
{"formula": "CdGeN2", "space_group": "Pna2_1", "property": "point defect", "of": {"defect": "Cd vacancy"}, "method": {"name": "r²SCAN supercell at one k-point, searched from several starting structures in PBEsol, corrected for its size, and set against HSE06's band edges", "program": "VASP 6.6.1, with our DFT code for the band edges and the permittivity, and pydefect 0.10.1 for the correction", "known_error": "This sort of defect wasn't checked systematically, but donors' levels deeper than 0.1 eV were 0.4 eV from measured ones on average, and anion vacancies' 0.6 eV, and localised holes were up to 0.8 eV too deep; formation energies were 0.5 eV off for Schottky and Frenkel pairs, nearly all in halides, and a like calculation of neutral oxygen vacancies was 0.8 eV off."}, "notes": ["Charges from +4 to −2 were calculated, in a supercell of 64 atoms whose images lie 10.4 Å apart. There, at one mean-value k-point, away from Γ, VASP relaxed 43 defect structures with PBEsol, and then, with r²SCAN, the best at each charge that the defect held. A relaxation stops, often at its first step in the second functional, once it is predicted to gain under 4 meV more in the first or 8 meV in the second, and that gain is counted. One that runs out of steps may have up to 50 meV left. The size correction (after Kumagai and Oba) uses a static permittivity of 10.8 to 11.9 by axis.", "At a charge of 0 or above, the vacancy's holes can bond the anions around it in many ways. So further starting structures brought those anions together, or moved one towards the empty site. The most promising new structures, if any, were also relaxed in r²SCAN, and count where it finds them clearly lower. A still lower one isn't ruled out.", "The remaining notes are on the crystal's structure and ground state.", "The gap in r²SCAN is typically 20 to 30% too narrow, by our tests."], "caution": "Some of these results are doubtful; see the notes after them.", "structure": {"cell": {"a": 5.613, "b": 6.891, "c": 5.425}, "sites": [["Cd", "4a", 0.0789, 0.1236, 0], ["Ge", "4a", 0.0662, 0.6254, 0.0033], ["N", "4a", 0.0475, 0.5928, 0.3435], ["N", "4a", 0.1143, 0.1576, 0.4151]], "relaxed_in": "r²SCAN", "starting_structure": "a calculated one from the Materials Project"}, "values": {"host_band_gap_eV": 2.27, "stable_charges": null, "transition_levels": [{"charges": "0/-1", "above_valence_band_eV": null, "below_conduction_band_eV": null}, {"charges": "-1/-2", "above_valence_band_eV": 1.36, "below_conduction_band_eV": 0.9, "kind": "hole localised at the defect"}], "formation_energy_with_fermi_level_at_valence_band_top_eV": {"+4": 2.24, "+2": 3.28, "0": null, "-1": 5.48, "-2": 6.85}, "formation_energy_with_fermi_level_in_mid_gap_eV": 4.35, "growth_for_these_energies": {"chemical_potentials_from_elements_at_0_K_eV": {"Cd": 0.0}, "in_equilibrium_with": ["elemental Cd", "solid Ge₃N₄ from the Materials Project"]}, "unpaired_electrons": {"-1": 1, "-2": 0}, "capture_of_a_carrier": {"charge_before": -1, "captures": "electron", "zero_phonon_line_eV": 0.9, "relaxation_energy_eV": 0.56, "mean_phonon_energy_meV": 54, "huang_rhys_factor": 10.3, "classical_barrier_to_nonradiative_capture_eV": 0.05, "emission_peak_if_radiative_eV": null, "emission_width_at_300_K_eV": null}}, "ground_state": {"method": "r²SCAN", "program": "our DFT code", "energy_above_hull_meV_per_atom": 0, "magnetic_order": "none"}, "notes_on_the_results": {"notes": ["Aligned by the mean electrostatic potential, HSE06's valence-band top lies 0.56 eV below r²SCAN's, and its conduction-band bottom 0.22 eV above r²SCAN's, whose gap is 1.48 eV with the supercell's settings. Unless it is said below, a deep level stays put while those edges move, so its depth changes by that edge's shift.", "The level (0/−1) isn't given: a further hole may well be held like the one before it, but this method can't show how deeply. At the level (−1/−2) the hole is localised on a single N (one with 1 Cd and 2 Ge neighbours). Its energy is taken from the orbital that it empties, in the distorted cell with that orbital filled, since r²SCAN would spread it out, and moves with the valence-band top from r²SCAN to HSE06.", "At a charge of −2, its 4 nearest N (at first 2.25 to 2.27 Å away) move about 0.05 Å outwards. At a charge of +2, one N atom nearby moves 1.5 Å, and then has 1 N at 1.24 Å, while one other N atom moves 0.9 Å. At a charge of +4, one N atom nearby moves 1.9 Å, into the empty site, and then has 1 N at 1.12 Å. At a charge of −1 the defect has the localised hole. 65% of its orbital is on one N, with 8% on another N nearby. The first N's 2 bonds to Ge, of 1.82 Å, lengthen by 0.06 Å, and its bond to Cd, of 2.19 Å, lengthens by 0.04 Å.", "By these energies the crystal can't form from N₂ at 1000 K and 1 bar (−1.03 eV for N), so the growth that needs the least of that gas is taken, whether or not it is the best.", "At a charge of −1 the defect can capture an electron from the conduction-band bottom, which frees 0.90 eV. The atoms then move, by 2.0 amu^½ Å in mass-weighted distance, and give 0.56 eV to phonons, so the emission peaks at 0.34 eV. Of that relaxation, 0.14 eV is the correction for the cell's size, mostly for the ions' polarisation beyond it. The motion and its forces are only those within the cell. By the forces that set off that motion, the phonons' mean energy is 54 meV, and so the Huang–Rhys factor is 10. That makes the band 0.41 eV wide at half its height in the cold, and 0.47 eV at 300 K. The two states' parabolas cross 0.05 eV up, which is the classical barrier to capture without light. Any error in HSE06's gap passes into these energies. Stiff modes rule the phonons' mean energy, so the Huang–Rhys factor is a lower bound. By these energies so much of what the capture frees goes to phonons that it would hardly give light, so its peak and width are only for information. In our tests in GaN, this method's emission peaks were 0.15 to 0.9 eV too low.", "These further numbers aren't settled. States at a charge of +3 and 0 aren't counted, since this method can't put a further, loosely held hole on the same footing as the trapped first one. If they are counted, then by r²SCAN's own states, at +4, +3, +2, +1, 0, −1 and −2, without the trapped one, the metastable (+4/+3) lies 0.83 eV above the valence-band top, (+2/0) lies 0.84 eV above the valence-band top, (0/−2) lies 0.94 eV above the valence-band top and the metastable (0/−1) lies 1.10 eV above the valence-band top. A carrier in a wide orbital is counted from its band edge there, and moves with it from r²SCAN to HSE06. The energy of so spread a hole depends on the cell. At its one k-point, the perfect crystal's highest filled level lies 0.09 eV below the valence-band top.", "With the Fermi level at the valence-band top, Ge on Cd's site and a distant vacancy of Ge together cost 2.5 eV less, so there this vacancy may turn into such a pair. With the Fermi level at the valence-band top, N on Cd's site and a distant vacancy of N together cost 0.6 eV less, so there this vacancy may turn into such a pair. Whether a charge more positive than 0 is stable isn't known, since that turns on an energy that this method can't give.", "These numbers aren't settled, and are only for information. The charges that came out stable are +4, +2, −1 and −2. With the Fermi level at the valence-band top, the formation energy came out at 4.53 eV at a charge of +1 and 5.41 eV or less at 0. A bound isn't a run's energy, but that of the next charge with a weakly bound carrier added. Counted from the valence-band top, the runs put the level (+4/+2) at 0.52 eV and the level (+2/−1) at 0.73 eV.", "The size correction reaches 1.6 eV, so the energy at a charge of +4 is less sure. Only the nearest neighbours are listed, so longer bonds may be left out."]}, "run_times": {"this_property": ["Our DFT code, r²SCAN single point (16 atoms, 48 k-points): 8 s on 4 vCPUs (Intel Xeon 6975P-C).", "Our DFT code, HSE06 single point with band energies (16 atoms, 90 k-points, bands at 1 k-point): 1.9 min on 16 vCPUs (AMD EPYC).", "Our DFT code, r²SCAN single point with band energies (16 atoms, 108 k-points, bands at 4 k-points): 14 s on 4 vCPUs (AMD EPYC 9R45).", "Our DFT code, r²SCAN DFPT Γ-point phonons, permittivity and Born charges with their ground state (16 atoms, 120 k-points, further k-points of its own for the field's response): 9 s on one H100 GPU.", "pydefect, finite-size charge corrections, 48 runs: 1 to 3 s each on 4 vCPUs (AMD EPYC), summing to 1.7 min.", "Its runs, timed or not, include those on the perfect crystal, and any on an element, but not those behind its hull of competing phases."]}}